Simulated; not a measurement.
{"formula": "Ba2GaNbO6", "space_group": "Fm-3m", "property": "point defect", "of": {"defect": "W on Nb's site"}, "method": {"name": "HSE06 supercell at one k-point, with the atoms held where r²SCAN left them after a search in PBEsol, and corrected for its size", "program": "VASP 6.6.1, with our DFT code for the band gap and the permittivities, and pydefect 0.10.1 for the correction"}, "notes": ["VASP then ran HSE06 on five of the defect's structures and on the perfect cell, with the atoms held. Those are the states that were stable in r²SCAN or might become so, with any other spin that lay lowest in PBEsol but that neither of the two could hold, and the hybrid hasn't tested any other charge. The valence-band top is the perfect cell's highest level, moved by r²SCAN's step from its k-point to the true top, and the gap of 4.8 eV is HSE06's by our DFT code.", "Each charge's spin was chosen at a k-point that splits degenerate levels, and in PBEsol unless another came close there, so a higher one may be the true one. Only the nearest neighbours are listed, so longer bonds may be left out.", "Spin–orbit coupling is left out, though it is strong in the 5d shell of W, so any level or spin that involves that shell is less sure.", "The remaining notes are on the crystal's structure and ground state.", "In a wide-gap oxide of Ti, V, Nb, Ta, Mo or W, the gap in r²SCAN is typically 0 to 15% below the measured edge of absorption, by our tests."], "caution": "Some of these results are doubtful; see the notes after them.", "values": {"host_band_gap_eV": 4.81, "stable_charges": null, "transition_levels": [{"charges": "+1/0", "above_valence_band_eV": 3.67, "below_conduction_band_eV": 1.14}, {"charges": "0/-1", "above_valence_band_eV": 4.16, "below_conduction_band_eV": 0.65}, {"charges": "-1/-2", "above_valence_band_eV": null, "below_conduction_band_eV": null}]}, "structure": {"cell": {"a": 8.064}, "sites": [["Ba", "8c", 0.25, 0.25, 0.25], ["Ga", "4a", 0, 0, 0], ["Nb", "4b", 0.5, 0.5, 0.5], ["O", "24e", 0.2516, 0, 0]], "relaxed_in": "r²SCAN", "starting_structure": "a calculated one from the Alexandria database"}, "ground_state": {"method": "r²SCAN", "program": "our DFT code", "energy_above_hull_meV_per_atom": 0, "magnetic_order": "none"}, "notes_on_the_results": {"notes": ["Charges from +1 to −3 were calculated, in a supercell of 60 atoms whose images lie 9.9 Å apart. There, at one mean-value k-point, away from Γ, VASP relaxed 19 defect structures with PBEsol, and then, with r²SCAN, the best at each charge that the defect held. A relaxation stops, often at its first step in the second functional, once it is predicted to gain under 4 meV more in the first or 8 meV in the second, and that gain is counted. One that runs out of steps may have up to 50 meV left. The size correction (after Kumagai and Oba) uses a static permittivity of 33.", "As the Fermi level rises through the gap, the defect's charge seems to go from +1 to 0, then −1, then −2. (+1/0) lies 3.67 eV above the valence-band top and 1.14 eV below the conduction-band bottom. (0/−1) lies 4.16 eV above the valence-band top and 0.65 eV below the conduction-band bottom. (−1/−2) isn't settled, and came out 4.65 eV above the valence-band top and 0.16 eV below the conduction-band bottom.", "At a charge of +1, it has 6 O at 1.93 Å, where Nb had 6 O at 2.00 Å. At a charge of 0, with one unpaired electron and 80% of the atoms' spin on one W, it has 6 O at 1.93 to 2.02 Å, where Nb had 6 O at 2.00 Å. At a charge of −1, with two unpaired electrons and 86% of the atoms' spin on one W, it has 6 O at 2.02 to 2.09 Å, where Nb had 6 O at 2.00 Å. At a charge of −2, with three unpaired electrons and 84% of the atoms' spin on one W, it has 6 O at 2.09 Å, where Nb had 6 O at 2.00 Å.", "At a charge of −2, HSE06 leaves a force of 0.8 eV/Å, net of any in the perfect cell, on an atom, so that state might gain up to some tenths of an eV by relaxing.", "Where W has a partly filled d or f shell, its levels are less sure, since its structures and spins come from semilocal functionals, and a hybrid too can misplace such a shell. At a charge of −3 a state with four unpaired electrons lay lowest in PBEsol, but had some of its charge in a band. So the one that was kept, with no unpaired electrons, may be an excited state, and that charge more stable than it seems. That near the conduction-band bottom, and at so high a charge, (−1/−2) may not lie in the gap at all, given the error of the correction for the cell's size.", "These further numbers aren't settled. A state at a charge of −3 isn't counted, since a carrier is held only weakly or loosely, and a distortion that wasn't calculated might trap it. If it is counted, then by HSE06's own states, at +1, 0, −1, −2 and −3, (−1/−3) lies 0.35 eV below the conduction-band bottom. The energy of so spread an electron depends on the cell. At its one k-point, the perfect crystal's lowest empty level lies 0.00 eV above the conduction-band bottom, and the electron gains up to 0.17 eV by exchange with itself. With the Fermi level at (−1/−2), the uncounted state at a charge of −3 lies 0.39 eV below the two that cross there. That leaves the list of stable charges and the level (−1/−2) unsettled.", "In the study in r²SCAN, the last electron at a charge of −1 is bound hardly more deeply, if at all, than one that traps itself in the perfect crystal, which gains 0.55 eV with its self-interaction avoided. So it may belong or pass to the host, and that charge may not be stable. In such a compound of Nb, HSE06's gap may be too wide as well as too narrow, and the levels' depths err with it."], "on_the_method": {"known_error": "Twenty donors' levels were 0.13 eV from measured ones on average, but the eight deeper than 0.1 eV were 0.3 off and the worst 1.2."}}, "run_times": {"this_property": ["Our DFT code, r²SCAN single point (10 atoms, 4×4×4 k-mesh): 5 s on 4 vCPUs (Intel Xeon).", "Our DFT code, HSE06 single point with band energies (10 atoms, 4×4×4 k-mesh, bands at 1 k-point): 11 s on 16 vCPUs (AMD EPYC).", "Our DFT code, r²SCAN single point with band energies (10 atoms, 5×5×5 k-mesh, bands at 4 k-points): 5 s on 4 vCPUs (Intel Xeon).", "Our DFT code, r²SCAN DFPT Γ-point phonons, permittivity and Born charges with their ground state (10 atoms, 4×4×4 k-mesh, further k-points of its own for the field's response): 54 s on 4 vCPUs (Intel Xeon).", "pydefect, finite-size charge corrections, 26 runs: 2 to 3 s each on 4 vCPUs, summing to 67 s.", "Its runs, timed or not, include those on the perfect crystal, and the semilocal search for the defect's structures."]}}